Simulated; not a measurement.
{"formula": "Zr2SbP", "space_group": "P6_3/mmc", "property": "Seebeck coefficient against doping and temperature", "of": {"carriers": "electrons"}, "method": {"name": "Boltzmann equation at a constant relaxation time, on HSE06's bands with spin–orbit coupling, as our own script fitted them to its levels and r²SCAN's", "program": "The DFT code and BoltzTraP2 26.3.1", "known_error": "In our tests on five undoped semimetals at 300 K, it had the wrong sign in two, and missed the measured coefficients by 8 to 79 μV/K, while it gave another, Fe₂VAl, a false gap of about 1 eV. In later tests with the DFT code on ScAs and WSi₂, whose bands overlap by over 1 eV, it had the right signs, and missed their small coefficients by up to 7 μV/K. Our only test on a doped crystal whose bands overlap by over 0.1 eV in r²SCAN was Cu₃SbSe₄, which is really a semiconductor, and there it missed measured coefficients by up to 370 μV/K. Our checks add no k-points between the lines that a note describes, so a value can occasionally be off by several times what they show, above all where many bands cross near an edge, as in a supercell. The valence and conduction bands come so close near the Fermi level that the interpolation may not follow them, which our checks wouldn't show. That can put the mean conductivities about 10% off, the first set's mean coefficients about 10% or 10 μV/K, whichever is more, and the other values perhaps further."}, "notes": ["Each mass is that of one parabolic band with as many electrons and the same conductivity or Seebeck coefficient. Those are of the electrons alone, and count the undoped crystal's own among them.", "The values without an axis are for grains of all orientations side by side.", "While one sign of carrier conducts, the coefficient depends on how the relaxation time changes with energy, and not on its length. The second set of values has scattering in proportion to the density of states, which in doped crystals missed measurements by more, nearly always falling short, and sometimes had the wrong sign. Among undoped semimetals it had the measured sign in CoSi, NbP, NbAs, TaAs and ScAs, but on r²SCAN's bands not in Fe₂VAl.", "Doping only moves the Fermi level in the static crystal's bands, which is crude at 10²¹ per cm³. Phonon drag and polarons are left out, and whether the crystal can be so doped or so heated isn't calculated."], "caution": "Some of these results are doubtful; see the notes after them.", "structure": {"cell": {"a": 3.843, "c": 13.328}, "sites": [["Zr", "4f", "1/3", "2/3", 0.6029], ["Sb", "2c", "1/3", "2/3", 0.25], ["P", "2a", 0, 0, 0]], "relaxed_in": "r²SCAN", "starting_structure": "a calculated one from the Materials Project"}, "values": {"net_doping_per_cm3": [1e+18, 1e+19, 1e+20, 1e+21], "seebeck_coefficient_microvolt_per_K": {"300 K": [-22, -22, -22, -14], "600 K": [-25, -25, -27, -29], "900 K": [-22, -22, -24, -37]}, "seebeck_coefficient_with_scattering_by_density_of_states_microvolt_per_K": {"300 K": [-9, -10, -12, -20], "600 K": [-14, -14, -17, -28], "900 K": [-21, -21, -22, -32]}, "seebeck_coefficient_by_axis_microvolt_per_K": {"a": {"300 K": [-21, -21, -21, -12], "600 K": [-22, -23, -24, -25], "900 K": [-16, -17, -19, -31]}, "c": {"300 K": [-24, -24, -24, -19], "600 K": [-33, -33, -34, -39], "900 K": [-36, -36, -38, -51]}}, "conductivity_over_relaxation_time_1e18_per_ohm_m_s": {"300 K": [120, 120, 120, 150], "600 K": [120, 120, 130, 150], "900 K": [130, 130, 130, 160]}, "conductivity_over_relaxation_time_by_axis_1e18_per_ohm_m_s": {"a": {"300 K": [130, 130, 140, 170], "600 K": [140, 140, 140, 160], "900 K": [150, 150, 150, 170]}, "c": {"300 K": [94, 94, 97, 120], "600 K": [97, 98, 100, 130], "900 K": [110, 110, 110, 130]}}, "undoped_seebeck_coefficient_microvolt_per_K": {"300 K": -22, "600 K": -25, "900 K": -22}, "undoped_seebeck_coefficient_with_scattering_by_density_of_states_microvolt_per_K": {"300 K": -9, "600 K": -14, "900 K": -21}, "undoped_seebeck_coefficient_by_axis_microvolt_per_K": {"a": {"300 K": -21, "600 K": -22, "900 K": -16}, "c": {"300 K": -24, "600 K": -33, "900 K": -36}}, "undoped_conductivity_over_relaxation_time_1e18_per_ohm_m_s": {"300 K": 120, "600 K": 120, "900 K": 130}, "undoped_conductivity_over_relaxation_time_by_axis_1e18_per_ohm_m_s": {"a": {"300 K": 130, "600 K": 140, "900 K": 150}, "c": {"300 K": 94, "600 K": 97, "900 K": 110}}, "undoped_carriers_of_each_sign_per_cm3": {"300 K": 6.4e+20, "600 K": 7.1e+20, "900 K": 8.2e+20}, "fermi_level_above_the_conduction_band_bottom_eV": {"300 K": [0.2, 0.2, 0.21, 0.3], "600 K": [0.2, 0.2, 0.21, 0.3], "900 K": [0.2, 0.2, 0.21, 0.3]}, "conductivity_mass_in_electron_masses": {"300 K": [0.32, 0.32, 0.33, 0.39], "600 K": [0.35, 0.35, 0.36, 0.4], "900 K": [0.38, 0.38, 0.38, 0.41]}, "seebeck_mass_in_electron_masses": {"300 K": [1.7, 1.7, 1.7, 1.3], "600 K": [1.6, 1.6, 1.5, 1.4], "900 K": [1.5, 1.5, 1.5, 1.4]}, "highest_power_factor_over_relaxation_time_1e10_W_per_m_K2_s": {"300 K": 5.8, "600 K": 13, "900 K": 21}, "doping_at_that_power_factor_per_cm3": {"300 K": 1e+17, "600 K": 1e+21, "900 K": 1e+21}, "seebeck_coefficient_at_that_power_factor_microvolt_per_K": {"300 K": -22, "600 K": -29, "900 K": -37}, "overlap_of_these_bands_eV": 0.86}, "ground_state": {"method": "r²SCAN", "program": "dft", "energy_above_hull_meV_per_atom": 0, "magnetic_order": "none"}, "notes_on_the_results": {"notes": ["The bands are r²SCAN's, corrected by a fit to HSE06's own levels at 52 k-points. Near the edges the fit misses a point that is left out of it by about 8 meV, on average.", "The bands have an overlap of 0.86 eV, against an overlap of 0.66 eV in r²SCAN with spin–orbit coupling. A narrow gap or an overlap can change much with the method, and these results with it.", "The sums count the calculated bands' states within 1.2 eV of the band edges, with BoltzTraP2's limit on the Fermi function's argument (fd._FD_XMAX) set to 60. For the second set, our script finds the mean squared velocity at each energy in bins of 0.005 meV, on up to eight randomly shifted k-meshes.", "BoltzTraP2 interpolated the bands from 1,861 k-points that symmetry leaves distinct, and misses further points in and around the overlap by about 1 meV. The crystal's lattice planes lie up to 13.3 Å apart, so each k-point near a band edge was put on a line of 12 across the zone, at right angles to those planes. As a check, the sums were repeated with lines of half as many, and with a Fourier series that is smoother from one line to the next, and on a coarser mesh of the interpolated bands, each time with other random shifts. That changes the given tables of Seebeck coefficients and conductivities by 3% or less, with a coefficient's size taken as at least 86 μV/K and at most 500.", "If the real crystal has a gap, even HSE06 may leave it too narrow or closed, since the structure was relaxed without one, which can move the bonds that set it.", "The undoped crystal's own electrons and holes change the coefficient by 10 μV/K or more up to 10²¹ per cm³ at 300 K, up to 10²¹ at 600 K and up to 10²¹ at 900 K, and the second set's often at heavier doping and lower temperature too. Those values hang on the overlap, and on giving electrons and holes the same relaxation time.", "The undoped values hang on the overlap, and the coefficient above all on the assumption that electrons and holes have the same relaxation time.", "The highest power factor is sought among the dopings of 10¹⁷ to 10²¹ per cm³ that give the coefficient the carriers' own sign, and leave the Fermi level within 0.5 eV of the overlap. At 300, 600 and 900 K it is still rising at one of those limits. At 300, 600 and 900 K its coefficient is under 100 μV/K in size, so the carriers' own conduction of heat would leave a poor thermoelectric."]}, "run_times": {"this_property": ["r²SCAN+SOC single point with band energies, 19 runs (8 atoms, 484 k-points): from 11 s (bands at 4 k-points) to 38 s (bands at 137 k-points) on 16 vCPUs, summing to 8.8 min.", "Gaussian-process model of a hybrid's correction to the bands, 4 runs: 2 s each on 4 vCPUs (Intel Xeon), summing to 8 s.", "HSE06+SOC single point with band energies, 3 runs (8 atoms, 50 k-points, light settings): from 6.5 min (bands at 12 k-points) to 12 min (bands at 18 k-points) on 16 vCPUs (AMD EPYC), summing to 26 min.", "BoltzTraP2, band interpolation and Boltzmann transport, 4 runs (8 atoms, 15 bands): from 72 s to 2.8 min (both of those: 1,861 irreducible k-points) on 4 vCPUs (Intel Xeon), summing to 7.7 min.", "Together these used 9.8 vCPU-hours."]}}